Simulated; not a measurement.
{"fragment": "Al(acac)(CH3)", "formula": "AlC6H10O2", "abbreviations": {"acac": "acetylacetonate, C5H7O2"}, "face": "NiAl(100)", "about": "Part of a network of reactions for the thermal atomic layer deposition of NiAl on itself. The slab was cut from the crystal at rev-vdW-DF2's lattice (a = 2.881 Å), and is 8.6 Å thick, with its lowest 57% of atoms held and Al outermost. In rev-vdW-DF2 its surface energy is 26% above that of the lowest face that was tried, (110), at chemical potentials midway between those of the film's equilibria with its two neighbouring solids. In rev-vdW-DF2's tests of this slab with Cl, CO and an adatom, a finer k-mesh than the energies' moved an energy of adsorption by up to 0.02 eV (1.4%), a wider cell (where the site was the same) by 0.007 eV (0.4%), and more held layers by 0.03 eV (1.9%), where the percentages are of those energies' mean size.", "method": "Plane-wave PAW DFT. rev-vdW-DF2 made the structures and vibrations, from starts that learned potentials proposed, and r²SCAN+rVV10, optB88-vdW and RPBE are single points on those structures. optB88-vdW is close kin to rev-vdW-DF2, so their agreement shows little, and RPBE has no dispersion, so it binds large fragments too weakly. A star marks what is adsorbed. Each fragment is alone in its cell on a clean face, where a film that grows is crowded and rough. Energies are electronic, with no zero-point energy unless they say so. The slab is Al48Ni36, with its lowest 48 atoms held, in a cell of 1.00 nm² by 27.5 Å, with a dipole correction. Its k-mesh is 2×2 shifted for structures and 3×3 shifted for energies, which are extrapolated from a Gaussian smearing of 0.2 eV. Each energy had a search for lower electronic states. rev-vdW-DF2's also tested for a magnet, and the other methods have spin only where it found one. Free molecules and solids were relaxed in rev-vdW-DF2 too, in cells and meshes of their own, and each method has one cutoff for them and the slab. Atoms count as bonded within 1.22 times the sum of their covalent radii plus 0.1 Å, and hollows of different stacking aren't told apart. Wavenumbers are with the slab held still, so by the reduced mass the stretch of a bond to one of its atoms is too low, by up to about half where that atom is much the lighter.", "search": "The learned potential PET-MAD relaxed 112 starts, which were made by docking it at random sites. It then tried 96 changes to the lowest. Another learned potential relaxed 144 more starts. DFT relaxed 5 of the proposed structures.", "known_errors": ["Against 9 binding energies of H, O and small molecules on Ru, Rh and Ir, derived from measurements, the mean absolute error was 0.33 eV (29% of the mean size) in rev-vdW-DF2, 0.49 (43%) in r²SCAN+rVV10, 0.33 (29%) in optB88-vdW and 0.29 (25%) in RPBE. In rev-vdW-DF2, all of them were too strong. RPBE's error is mostly that of NH₃ and two alkanes, which it binds too weakly or not at all. In rev-vdW-DF2, 7 differences between them of over 0.2 eV (0.61 on average) were 25% off, and 100% had the right sign. So rev-vdW-DF2 missed our pass mark (0.2 eV and 25%, with differences under 50% off and 85% right in sign). Trends between faces are barely tested. No measured case had a halogen, a precursor or a large ligand, or was on Mo or a compound.", "In all 26 whole reactions that were checked against tabulated enthalpies (of metal halides, carbonyls and RuO₄), all four methods put the way from the gaseous precursor to the film too far uphill, by a mean 1.6 to 1.9 eV a molecule (47% to 57% of the mean size). Their spread doesn't show this error, and how it's shared among the steps is unknown.", "A random 75 early fragments were searched again, about three times as hard and from another seed. In rev-vdW-DF2 that found a state over 0.1 eV lower (3% of a mean formation energy) in 6 of them, by at most 0.8 eV. The larger ones among them had had about 50 to 65 starts on PET-MAD, where later ones have 112."], "first_starts_that_became_something_else_on_PET-MAD": {"Al(acac)* + CH3*": 5, "Al(cyclo[C(CH3)(O)C(CH3)(O)CH])(CH3)*": 1}, "formation_energy_eV": {"reaction": "Al(solid) + 6 CH4(g) + 2 H2O(g) → Al(acac)(CH3)* + 9 H2(g)", "rev-vdW-DF2": 1.12, "r²SCAN+rVV10": 1.52, "optB88-vdW": 0.6, "RPBE": 3.86, "range": "3.26 eV, 184% of their mean size (0.92 eV without RPBE)", "signs": "agree"}, "in_rev-vdW-DF2": {"bonded": "C to 1 Al (×2); O to 1 Al (×2)", "bonds_to_the_slab_Å": {"C10–Al(s)": [2.07], "O11–Al(s)": [1.83], "C14–Al(s)": [2.07], "O19–Al(s)": [1.83]}, "own_bonds_Å": {"Al1–C2": 1.95, "Al1–C10": 2.48, "C6–C10": 1.51, "Al1–O11": 1.85, "C10–O11": 1.6, "Al1–C12": 2.0, "C10–C12": 1.52, "Al1–C14": 2.48, "C12–C14": 1.52, "C14–C15": 1.51, "Al1–O19": 1.85, "C14–O19": 1.6}, "bader_charge_e": -2.37, "bader_charges_e": {"Al1": 2.34, "C2": -0.74, "C6": 0.02, "C10": -0.3, "O11": -1.4, "C12": -0.55, "C14": -0.3, "C15": 0.02, "O19": -1.4}, "work_function_eV": {"clean": 4.22, "with_it": 3.94}, "largest_move_of_a_slab_atom_Å": 0.14, "poses_and_their_eV_above_it_on_the_structures_mesh": [["C to 1 Al (×2); O to 1 Al (×2)", 0.0], ["Al to 3 Al; O to 1 Al (×2); C to 1 Al", 0.17], ["Al to 3 Al; C to 1 Al; O to 1 Al (×2)", 0.17], ["Al to 3 Al; O to 1 Al (×2); C to 1 Al", 0.29], ["Al to 2 Al; C to 1 Al (×2); O to 1 Al", 0.48]], "structure_Å": "Al1 0.00 0.00 2.95; C2 -0.88 -1.32 4.09; H3 -0.17 -1.82 4.77; H4 -1.67 -0.87 4.70; H5 -1.35 -2.10 3.47; C6 3.30 0.47 2.91; H7 3.91 -0.33 2.48; H8 2.95 0.14 3.90; H9 3.94 1.36 3.05; C10 2.13 0.83 2.01; O11 1.34 -0.55 1.80; C12 1.11 1.66 2.76; H13 1.55 2.33 3.51; C14 -0.05 2.29 2.01; C15 -0.83 3.23 2.91; H16 -1.01 2.78 3.90; H17 -1.81 3.49 2.48; H18 -0.26 4.16 3.05; O19 -1.02 1.03 1.80; Al(s) 2.65 1.38 0.08; Al(s) 1.13 -0.98 0.04; Al(s) 0.26 2.98 0.08; Al(s) -1.34 0.67 0.04"}, "run_times": ["a search for a fragment's poses with the learned potential PET-MAD (103 atoms): 947 s on 16 vCPUs (AMD EPYC).", "relaxations with a learned potential, and not DFT (103 atoms): 19 s on one shared H100.", "rev-vdW-DF2 relaxation of a slab, 6 runs (84 to 103 atoms): 53 to 351 s each on 16 vCPUs (AMD EPYC, Intel Xeon).", "rev-vdW-DF2 single point on a slab, with a search for lower electronic states, 3 runs (84 to 103 atoms): 37 to 290 s each on 16 vCPUs (AMD EPYC, Intel Xeon).", "r²SCAN+rVV10 single point on a slab, with a search for lower electronic states, 2 runs (84 to 103 atoms): 130 to 153 s each on 16 vCPUs (AMD EPYC).", "optB88-vdW single point on a slab, with a search for lower electronic states, 2 runs (84 to 103 atoms): 46 to 73 s each on 16 vCPUs (AMD EPYC, Intel Xeon).", "RPBE single point on a slab, with a search for lower electronic states, 2 runs (84 to 103 atoms): 34 to 44 s each on 16 vCPUs (AMD EPYC, Intel Xeon).", "rev-vdW-DF2 force constants of an adsorbate by finite differences in the DFT code, 4 runs (103 atoms): 432 to 744 s each on 16 vCPUs (AMD EPYC, Intel Xeon)."]}